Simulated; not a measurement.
{"formula": "Rb2KRuOF5", "space_group": "I4mm", "property": "a calculation that gave no result", "of": {"calculation": "magnetocrystalline anisotropy", "settings": {"functional": "r2SCAN", "self-consistent": false}}, "method": {"name": "magnetocrystalline anisotropy, for the crystal as relaxed in r²SCAN", "program": "dft"}, "notes": ["The remaining notes are on the crystal's structure and ground state.", "r²SCAN can choose the wrong magnetic order, or give one to a crystal that really has none."], "caution": "The crystal's structure or ground state is in some doubt; see the notes after the results.", "structure": {"cell": {"a": 6.333, "c": 8.867}, "sites": [["Rb", "4b", 0, 0.5, 0], ["K", "2a", 0, 0, 0.2475], ["Ru", "2a", 0, 0, 0.7596], ["O", "2a", 0, 0, 0.9592], ["F", "2a", 0, 0, 0.5292], ["F", "8c", 0.2225, 0.2225, 0.7468]], "relaxed_in": "r²SCAN", "starting_structure": "a calculated one from the Open Quantum Materials Database"}, "ground_state": {"method": "r²SCAN", "program": "dft", "energy_above_hull_meV_per_atom": 9, "magnetic_order": "antiferromagnetic"}, "notes_on_the_results": {"notes": ["The anisotropy is not settled, since the spins' response to spin–orbit coupling could not be solved in second variation. Self-consistent runs, which don't need that response, weren't made.", "The remaining notes are on the crystal's structure and ground state.", "Without a U, the gap in r²SCAN of a compound with moments on an open d shell can be several times too narrow.", "The ground state leaves out spin–orbit coupling, which is strong on Ru, and can change or remove the moments, and with them the order and any gap."]}, "run_times": {"this_calculation": ["r²SCAN single point with force-theorem magnetic anisotropy, stopped by an error (20 atoms, 32 k-points, spin-polarised): 49 s on 16 vCPUs (Intel Xeon).", "r²SCAN single point (20 atoms, 32 k-points, spin-polarised): 45 s on 4 vCPUs (Intel Xeon).", "pymatgen, Ewald sums of magnetic dipoles: 1 s on 4 vCPUs (AMD EPYC).", "Together these used 16 vCPU-minutes."]}}